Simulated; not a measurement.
{"formula": "TiSiO4", "space_group": "F-43m", "property": "point defect", "of": {"defect": "Ti on Si's site"}, "method": {"name": "r²SCAN supercell at one k-point, searched from several starting structures in PBEsol, corrected for its size, and set against HSE06's band edges", "program": "VASP 6.6.1, with our DFT code for the band edges and the permittivity, and pydefect 0.10.1 for the correction"}, "notes": ["Where Ti has a partly filled d or f shell, its levels are less sure, since r²SCAN misplaces such a shell.", "The remaining notes are on the crystal's structure and ground state.", "In a wide-gap oxide of Ti, V, Nb, Ta, Mo or W, the gap in r²SCAN is typically 0 to 15% below the measured edge of absorption, by our tests."], "caution": "Some of these results are doubtful; see the notes after them.", "structure": {"cell": {"a": 7.89}, "sites": [["Ti", "4a", 0, 0, 0], ["Si", "4c", 0.25, 0.25, 0.25], ["O", "16e", 0.1316, 0.1316, 0.1316]], "relaxed_in": "r²SCAN", "starting_structure": "a calculated one from the Alexandria database"}, "values": {"host_band_gap_eV": 5.86, "stable_charges": [0, -1], "transition_levels": [{"charges": "0/-1", "above_valence_band_eV": 5.4, "below_conduction_band_eV": 0.46}], "formation_energy_with_fermi_level_at_valence_band_top_eV": {"0": 0.46, "-1": 5.86}, "formation_energy_with_fermi_level_in_mid_gap_eV": 0.46, "growth_for_these_energies": {"favours_the_defect": "most", "chemical_potentials_from_elements_at_0_K_eV": {"Ti": -7.78, "Si": -6.86}, "in_equilibrium_with": ["the phases into which the crystal would decompose, in its place", "solid SiO₂ from the Materials Project", "solid TiO₂ from the Materials Project"]}, "unpaired_electrons": {"0": 0, "-1": 1}}, "ground_state": {"method": "r²SCAN", "program": "our DFT code", "energy_above_hull_meV_per_atom": 85, "magnetic_order": "none"}, "notes_on_the_results": {"notes": ["Charges from +2 to −2 were calculated, in a supercell of 48 atoms whose images lie 11.2 Å apart. There, at one mean-value k-point, away from Γ, VASP relaxed 20 defect structures with PBEsol, and then, with r²SCAN, the best at each charge that the defect held. A relaxation stops, often at its first step in the second functional, once it is predicted to gain under 4 meV more in the first or 8 meV in the second, and that gain is counted. One that runs out of steps may have up to 50 meV left. The size correction (after Kumagai and Oba) uses a static permittivity of 4.7.", "Aligned by the mean electrostatic potential, HSE06's valence-band top lies 0.76 eV below r²SCAN's, and its conduction-band bottom 0.55 eV above r²SCAN's, whose gap is 4.55 eV with the supercell's settings. Unless it is said below, a deep level stays put while those edges move, so its depth changes by that edge's shift.", "At a charge of 0, it has 4 O at 1.81 Å, where Si had 4 O at 1.62 Å. At a charge of −1, with one unpaired electron and 38% of the atoms' spin on one Ti, it has 4 O at 1.84 Å, where Si had 4 O at 1.62 Å, and lies 0.3 Å off the site, and 2 O atoms have moved 0.6 to 0.8 Å off their sites. At a charge of +1 the defect has the localised hole. 44% of its orbital is on one O, with 28% in all on two more O nearby. The first O's bond to Si, of 1.62 Å, lengthens by 0.03 Å, and its bond to Ti, of 1.80 Å, lengthens by 0.10 Å.", "These energies put the crystal 85 meV per atom above its competing phases of other formulas, so it is taken as level with them, which narrows the chemical potentials' range or fixes them.", "The following capture's numbers are only for information, and aren't settled, since the energy of one of its two charges isn't. At a charge of +1 the defect can capture an electron from the conduction-band bottom, which frees 5.38 eV. The atoms then move, by 1.8 amu^½ Å in mass-weighted distance, and give 0.71 eV to phonons, so the emission peaks at 4.67 eV. Of that relaxation, 0.32 eV is the correction for the cell's size, mostly for the ions' polarisation beyond it. The motion and its forces are only those within the cell. By the forces that set off that motion, the phonons' mean energy is 97 meV, and so the Huang–Rhys factor is 7.3. That makes the band 0.62 eV wide at half its height in the cold, and 0.63 eV at 300 K. The two states' parabolas cross 7.7 eV up, which is the classical barrier to capture without light. Any error in HSE06's gap passes into these energies.", "A hole traps itself beside it by 0.48 eV, and in the perfect crystal by 0.41 eV, so the defect hardly binds it, and the energy and levels at a charge of +1 aren't counted.", "These numbers aren't settled, and are only for information. With the Fermi level at the valence-band top, the formation energy came out at −0.01 eV at a charge of +1. A localised carrier's energy is from an orbital of the distorted cell without it, and moves with its band edge from r²SCAN to HSE06. Counted from the valence-band top, the runs put the level (+1/0) at 0.48 eV.", "O₂ is taken as no richer than at 1000 K and 1 bar, and all else is at 0 K. No growth is in equilibrium with so unstable a crystal. Its own atoms' chemical potentials are on average 0.08 eV higher than those that are used, and one element's may be many times that, which would shift the formation energies, but not the levels.", "The level (0/−1) lies inside r²SCAN's own conduction band, and would leave the gap if it moved with that edge to HSE06's. By this method, the last electron at a charge of −1 is bound hardly more deeply, if at all, than one that traps itself in the perfect crystal, which gains 0.82 eV with its self-interaction avoided. So it may belong or pass to the host, and that charge may not be stable. An electron that might trap itself beside it wasn't sought. Only the nearest neighbours are listed, so longer bonds may be left out. In such a compound of Ti, HSE06's gap may be too wide as well as too narrow, and the levels' depths err with it. The edges' error also passes into the formation energies of charged states, and of those with a shallow or localised carrier."], "on_the_method": {"known_error": "This sort of defect wasn't checked systematically, but donors' levels deeper than 0.1 eV were 0.4 eV from measured ones on average, and anion vacancies' 0.6 eV; formation energies were 0.5 eV off for Schottky and Frenkel pairs, nearly all in halides, and a like calculation of neutral oxygen vacancies was 0.8 eV off."}}, "run_times": {"this_property": ["Our DFT code, r²SCAN single point (6 atoms, 4×4×4 k-mesh): 4 s on 4 vCPUs (AMD EPYC).", "Our DFT code, HSE06 single point (6 atoms, 4×4×4 k-mesh): 13 s on 16 vCPUs (AMD EPYC).", "Our DFT code, r²SCAN single point with band energies (6 atoms, 6×6×6 k-mesh, bands at 4 k-points): 5 s on 4 vCPUs (AMD EPYC).", "Our DFT code, r²SCAN DFPT Γ-point phonons, permittivity and Born charges with their ground state (6 atoms, 4×4×4 k-mesh, further k-points of its own for the field's response): 20 s on 4 vCPUs (AMD EPYC).", "pydefect, finite-size charge corrections, 27 runs: 2 to 3 s each on 4 vCPUs (AMD EPYC), summing to 57 s.", "Its runs, timed or not, include those on the perfect crystal, and any on an element, but not those behind its hull of competing phases."]}}